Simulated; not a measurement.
{"material": "amorphous SrZrO₃ on GaN", "family": "amorphous insulators on GaN and silicon carbide", "design": {"channel": "GaN", "host": "Sr", "guest": "Zr", "share": 0.5, "nitrogen": 0}, "what": "one periodic stack of amorphous SrZrO₃ and GaN(0001), with two interfaces", "formula": "Ga120Sr21Zr21H18N120O72", "method": "Quenched from the melt with the learned potential PET-MAD, and partly relaxed in r²SCAN with the channel's inner planes held. The barriers use this stack's line-up, HSE06 edges for the channel, and dielectric-dependent PBE0 edges for the vibrating glass. The channel is two mirrored halves, whose backs are capped with hydrogen and face each other across a gap.", "check_against_measurements": {"summary": "Barriers for holes were compared with 18 photoemission values from three groups, mostly of simple oxides on GaN. A change of insulator within one group's values was 0.63 eV off, against 1.03 eV for predicting no change, but among the metal oxides alone it was hardly better than predicting no change. Barriers for electrons failed the same check (1.6 eV off, no better than no change), and oxynitrides, the interface's own dipole and the other properties are unchecked.", "properties": {"barrier for holes": {"bar": "missed, with an error in a change of 0.63 eV, where 0.5 was allowed and predicting no change gives 1.03", "least_change_taken_as_resolved": "0.65 eV"}}, "failed": {"barrier for electrons": "an error in a change of 1.63 eV, against a bar of 0.50 and 1.60 for predicting no change"}}, "known_limit": "Against 12 measured cases on GaN and SiC, ten of this method's conduction edges were within about 0.8 eV, as often high as low. MgO's was about 3 eV too low, and that of an oxide of Al and Ti 1.5 eV too high. So a change in the barrier for electrons between insulators was no better than predicting none.", "caveats": ["By our own rule, a cell is partly crystallised if its cations' strongest Bragg peak is over half a perfect crystal's. Glassy ones have 0.15 to 0.4 of it, and some lie between.", "The hybrid's gaps of these glasses can miss those of real films by about 2 eV either way. Silica's is 9.9 eV against a measured 8.9 (Afanas'ev and Stesmans, 2000), and MgO's barriers on GaN are 2.3 eV for holes and 0.1 for electrons, against a measured 1.2 and 2.8 (Supardan and colleagues, 2019)."], "against_photoemission": "This very pair wasn't compared. In the check's ZrO₂ on GaN, the insulator's conduction edge over the channel's valence edge is 0.32 eV below one group's measured value, and the barrier for holes is 0.75 eV above one group's measured value. This design may miss by another amount.", "quench_ps": 13.8, "partly_crystallised": false, "strongest_bragg_peak_of_the_cations": 0.199, "barriers_ev": {"electrons": 1.894, "holes": 0.559}, "r2scan_gap_at_one_k_point_ev": 1.874, "largest_force_left_ev_angstrom": 0.095, "structure_from_learned_potential": {"lattice_angstrom": [[9.567, 5.524, 0.0], [-9.567, 5.524, 0.0], [0.0, 0.0, 48.802]], "sites_fractional": [["Ga", 0.0023, 0.5036, 0.5768], ["Ga", 0.1712, 0.8343, 0.5752], ["Ga", 0.0044, 0.0002, 0.5748], ["Ga", 0.1652, 0.335, 0.5757], ["Ga", 0.3349, 0.6682, 0.5763], ["Ga", 0.3348, 0.1713, 0.5663], ["Ga", 0.4973, 0.5018, 0.5756], ["Ga", 0.6688, 0.8354, 0.576], ["Ga", 0.5068, 0.0006, 0.576], ["Ga", 0.6539, 0.3233, 0.5774], ["Ga", 0.8278, 0.6591, 0.5725], ["Ga", 0.8332, 0.1797, 0.5767], ["N", 0.17, 0.6695, 0.5621], ["N", 0.3371, 0.0029, 0.5625], ["N", 0.1655, 0.1681, 0.561], ["N", 0.3321, 0.5016, 0.5622], ["N", 0.5013, 0.8326, 0.5622], ["N", 0.4995, 0.3396, 0.5606], ["N", 0.6646, 0.6673, 0.5618], ["N", 0.837, 0.0058, 0.564], ["N", 0.6636, 0.166, 0.5614], ["N", 0.8278, 0.491, 0.5629], ["N", 0.0005, 0.83, 0.5622], ["N", 0.0033, 0.3394, 0.562], ["Ga", 0.167, 0.666, 0.5221], ["Ga", 0.3343, 0.998, 0.5211], ["Ga", 0.1644, 0.1673, 0.5206], ["Ga", 0.3332, 0.5005, 0.5222], ["Ga", 0.5, 0.8327, 0.5222], ["Ga", 0.5031, 0.3369, 0.5206], ["Ga", 0.6659, 0.6671, 0.5217], ["Ga", 0.8331, 0.0012, 0.5228], ["Ga", 0.6666, 0.1667, 0.522], ["Ga", 0.8329, 0.4975, 0.5224], ["Ga", 0.0003, 0.8329, 0.5217], ["Ga", 0.0001, 0.3343, 0.5222], ["N", 0.0, 0.5, 0.5086], ["N", 0.1667, 0.8333, 0.5086], ["N", 0.0, 0.0, 0.5086], ["N", 0.1667, 0.3333, 0.5086], ["N", 0.3333, 0.6667, 0.5086], ["N", 0.3333, 0.1667, 0.5086], ["N", 0.5, 0.5, 0.5086], ["N", 0.6667, 0.8333, 0.5086], ["N", 0.5, 0.0, 0.5086], ["N", 0.6667, 0.3333, 0.5086], ["N", 0.8333, 0.6667, 0.5086], ["N", 0.8333, 0.1667, 0.5086], ["Ga", 0.0, 0.5, 0.4685], ["Ga", 0.1667, 0.8333, 0.4685], ["Ga", 0.0, 0.0, 0.4685], ["Ga", 0.1667, 0.3333, 0.4685], ["Ga", 0.3333, 0.6667, 0.4685], ["Ga", 0.3333, 0.1667, 0.4685], ["Ga", 0.5, 0.5, 0.4685], ["Ga", 0.6667, 0.8333, 0.4685], ["Ga", 0.5, 0.0, 0.4685], ["Ga", 0.6667, 0.3333, 0.4685], ["Ga", 0.8333, 0.6667, 0.4685], ["Ga", 0.8333, 0.1667, 0.4685], ["N", 0.1667, 0.6667, 0.4554], ["N", 0.3333, 1.0, 0.4554], ["N", 0.1667, 0.1667, 0.4554], ["N", 0.3333, 0.5, 0.4554], ["N", 0.5, 0.8333, 0.4554], ["N", 0.5, 0.3333, 0.4554], ["N", 0.6667, 0.6667, 0.4554], ["N", 0.8333, 1.0, 0.4554], ["N", 0.6667, 0.1667, 0.4554], ["N", 0.8333, 0.5, 0.4554], ["N", 0.0, 0.8333, 0.4554], ["N", 1.0, 0.3333, 0.4554], ["Ga", 0.1667, 0.6667, 0.4153], ["Ga", 0.3333, 1.0, 0.4153], ["Ga", 0.1667, 0.1667, 0.4153], ["Ga", 0.3333, 0.5, 0.4153], ["Ga", 0.5, 0.8333, 0.4153], ["Ga", 0.5, 0.3333, 0.4153], ["Ga", 0.6667, 0.6667, 0.4153], ["Ga", 0.8333, 1.0, 0.4153], ["Ga", 0.6667, 0.1667, 0.4153], ["Ga", 0.8333, 0.5, 0.4153], ["Ga", 0.0, 0.8333, 0.4153], ["Ga", 1.0, 0.3333, 0.4153], ["N", 0.0, 0.5, 0.4022], ["N", 0.1667, 0.8333, 0.4022], ["N", 0.0, 0.0, 0.4022], ["N", 0.1667, 0.3333, 0.4022], ["N", 0.3333, 0.6667, 0.4022], ["N", 0.3333, 0.1667, 0.4022], ["N", 0.5, 0.5, 0.4022], ["N", 0.6667, 0.8333, 0.4022], ["N", 0.5, 0.0, 0.4022], ["N", 0.6667, 0.3333, 0.4022], ["N", 0.8333, 0.6667, 0.4022], ["N", 0.8333, 0.1667, 0.4022], ["Ga", 0.0, 0.5, 0.3621], ["Ga", 0.1667, 0.8333, 0.3621], ["Ga", 0.0, 0.0, 0.3621], ["Ga", 0.1667, 0.3333, 0.3621], ["Ga", 0.3333, 0.6667, 0.3621], ["Ga", 0.3333, 0.1667, 0.3621], ["Ga", 0.5, 0.5, 0.3621], ["Ga", 0.6667, 0.8333, 0.3621], ["Ga", 0.5, 0.0, 0.3621], ["Ga", 0.6667, 0.3333, 0.3621], ["Ga", 0.8333, 0.6667, 0.3621], ["Ga", 0.8333, 0.1667, 0.3621], ["N", 0.1667, 0.6667, 0.3489], ["N", 0.3333, 1.0, 0.3489], ["N", 0.1667, 0.1667, 0.3489], ["N", 0.3333, 0.5, 0.3489], ["N", 0.5, 0.8333, 0.3489], ["N", 0.5, 0.3333, 0.3489], ["N", 0.6667, 0.6667, 0.3489], ["N", 0.8333, 1.0, 0.3489], ["N", 0.6667, 0.1667, 0.3489], ["N", 0.8333, 0.5, 0.3489], ["N", 0.0, 0.8333, 0.3489], ["N", 1.0, 0.3333, 0.3489], ["H", 0.3333, 1.0, 0.328], ["H", 0.1667, 0.1667, 0.328], ["H", 0.3333, 0.5, 0.328], ["H", 0.5, 0.8333, 0.328], ["H", 0.6667, 0.6667, 0.328], ["H", 0.6667, 0.1667, 0.328], ["H", 0.8333, 0.5, 0.328], ["H", 0.0, 0.8333, 0.328], ["H", 1.0, 0.3333, 0.328], ["Ga", 0.9972, 0.5034, 0.9975], ["Ga", 0.1708, 0.8419, 0.9976], ["Ga", 0.9968, 0.0002, 0.0034], ["Ga", 0.1742, 0.3253, 0.9977], ["Ga", 0.3319, 0.6639, 0.0071], ["Ga", 0.3455, 0.1718, 0.0009], ["Ga", 0.5044, 0.5035, 0.0006], ["Ga", 0.6689, 0.8343, 0.0001], ["Ga", 0.5013, 0.9985, 0.9996], ["Ga", 0.6672, 0.3301, 0.0006], ["Ga", 0.8324, 0.6651, 0.0004], ["Ga", 0.8337, 0.1645, 0.9978], ["N", 0.166, 0.6701, 0.0113], ["N", 0.3369, 0.0002, 0.0131], ["N", 0.1718, 0.1636, 0.0139], ["N", 0.3315, 0.4964, 0.0133], ["N", 0.4999, 0.8307, 0.0134], ["N", 0.5062, 0.3384, 0.014], ["N", 0.6693, 0.6688, 0.0138], ["N", 0.831, 0.0022, 0.0143], ["N", 0.6687, 0.1647, 0.0132], ["N", 0.8333, 0.4993, 0.0131], ["N", 0.0009, 0.8314, 0.0129], ["N", 0.0058, 0.3359, 0.0097], ["Ga", 0.1643, 0.6672, 0.0532], ["Ga", 0.3337, 0.9999, 0.053], ["Ga", 0.1679, 0.1668, 0.0535], ["Ga", 0.3328, 0.4973, 0.0539], ["Ga", 0.502, 0.8351, 0.0539], ["Ga", 0.5011, 0.3338, 0.0536], ["Ga", 0.6674, 0.6671, 0.0534], ["Ga", 0.8326, 0.0009, 0.0537], ["Ga", 0.6675, 0.1665, 0.0529], ["Ga", 0.8331, 0.4997, 0.0531], ["Ga", 0.0002, 0.8326, 0.0531], ["Ga", 0.0007, 0.3334, 0.0515], ["N", 0.0, 0.5, 0.0663], ["N", 0.1667, 0.8333, 0.0663], ["N", 0.0, 0.0, 0.0663], ["N", 0.1667, 0.3333, 0.0663], ["N", 0.3333, 0.6667, 0.0663], ["N", 0.3333, 0.1667, 0.0663], ["N", 0.5, 0.5, 0.0663], ["N", 0.6667, 0.8333, 0.0663], ["N", 0.5, 0.0, 0.0663], ["N", 0.6667, 0.3333, 0.0663], ["N", 0.8333, 0.6667, 0.0663], ["N", 0.8333, 0.1667, 0.0663], ["Ga", 0.0, 0.5, 0.1064], ["Ga", 0.1667, 0.8333, 0.1064], ["Ga", 0.0, 0.0, 0.1064], ["Ga", 0.1667, 0.3333, 0.1064], ["Ga", 0.3333, 0.6667, 0.1064], ["Ga", 0.3333, 0.1667, 0.1064], ["Ga", 0.5, 0.5, 0.1064], ["Ga", 0.6667, 0.8333, 0.1064], ["Ga", 0.5, 0.0, 0.1064], ["Ga", 0.6667, 0.3333, 0.1064], ["Ga", 0.8333, 0.6667, 0.1064], ["Ga", 0.8333, 0.1667, 0.1064], ["N", 0.1667, 0.6667, 0.1196], ["N", 0.3333, 1.0, 0.1196], ["N", 0.1667, 0.1667, 0.1196], ["N", 0.3333, 0.5, 0.1196], ["N", 0.5, 0.8333, 0.1196], ["N", 0.5, 0.3333, 0.1196], ["N", 0.6667, 0.6667, 0.1196], ["N", 0.8333, 1.0, 0.1196], ["N", 0.6667, 0.1667, 0.1196], ["N", 0.8333, 0.5, 0.1196], ["N", 0.0, 0.8333, 0.1196], ["N", 1.0, 0.3333, 0.1196], ["Ga", 0.1667, 0.6667, 0.1597], ["Ga", 0.3333, 1.0, 0.1597], ["Ga", 0.1667, 0.1667, 0.1597], ["Ga", 0.3333, 0.5, 0.1597], ["Ga", 0.5, 0.8333, 0.1597], ["Ga", 0.5, 0.3333, 0.1597], ["Ga", 0.6667, 0.6667, 0.1597], ["Ga", 0.8333, 1.0, 0.1597], ["Ga", 0.6667, 0.1667, 0.1597], ["Ga", 0.8333, 0.5, 0.1597], ["Ga", 0.0, 0.8333, 0.1597], ["Ga", 1.0, 0.3333, 0.1597], ["N", 0.0, 0.5, 0.1728], ["N", 0.1667, 0.8333, 0.1728], ["N", 0.0, 0.0, 0.1728], ["N", 0.1667, 0.3333, 0.1728], ["N", 0.3333, 0.6667, 0.1728], ["N", 0.3333, 0.1667, 0.1728], ["N", 0.5, 0.5, 0.1728], ["N", 0.6667, 0.8333, 0.1728], ["N", 0.5, 0.0, 0.1728], ["N", 0.6667, 0.3333, 0.1728], ["N", 0.8333, 0.6667, 0.1728], ["N", 0.8333, 0.1667, 0.1728], ["Ga", 0.0, 0.5, 0.2129], ["Ga", 0.1667, 0.8333, 0.2129], ["Ga", 0.0, 0.0, 0.2129], ["Ga", 0.1667, 0.3333, 0.2129], ["Ga", 0.3333, 0.6667, 0.2129], ["Ga", 0.3333, 0.1667, 0.2129], ["Ga", 0.5, 0.5, 0.2129], ["Ga", 0.6667, 0.8333, 0.2129], ["Ga", 0.5, 0.0, 0.2129], ["Ga", 0.6667, 0.3333, 0.2129], ["Ga", 0.8333, 0.6667, 0.2129], ["Ga", 0.8333, 0.1667, 0.2129], ["N", 0.1667, 0.6667, 0.226], ["N", 0.3333, 1.0, 0.226], ["N", 0.1667, 0.1667, 0.226], ["N", 0.3333, 0.5, 0.226], ["N", 0.5, 0.8333, 0.226], ["N", 0.5, 0.3333, 0.226], ["N", 0.6667, 0.6667, 0.226], ["N", 0.8333, 1.0, 0.226], ["N", 0.6667, 0.1667, 0.226], ["N", 0.8333, 0.5, 0.226], ["N", 0.0, 0.8333, 0.226], ["N", 1.0, 0.3333, 0.226], ["H", 0.3333, 1.0, 0.2469], ["H", 0.1667, 0.1667, 0.2469], ["H", 0.3333, 0.5, 0.2469], ["H", 0.5, 0.8333, 0.2469], ["H", 0.6667, 0.6667, 0.2469], ["H", 0.6667, 0.1667, 0.2469], ["H", 0.8333, 0.5, 0.2469], ["H", 0.0, 0.8333, 0.2469], ["H", 1.0, 0.3333, 0.2469], ["O", 0.1842, 0.8469, 0.6137], ["Zr", 0.9112, 0.3692, 0.8758], ["Sr", 0.7652, 0.8508, 0.7599], ["O", 0.7671, 0.2142, 0.7906], ["Zr", 0.1743, 0.0816, 0.9467], ["O", 0.3786, 0.8032, 0.7827], ["O", 0.0957, 0.7373, 0.8221], ["Sr", 0.5098, 0.3655, 0.694], ["O", 0.0225, 0.5485, 0.6137], ["O", 0.5266, 0.1046, 0.7528], ["Zr", 0.8378, 0.8337, 0.942], ["O", 0.8343, 0.4977, 0.8557], ["O", 0.0693, 0.3499, 0.8917], ["O", 0.1698, 0.4452, 0.7198], ["Zr", 0.5214, 0.458, 0.7615], ["O", 0.2533, 0.1324, 0.8297], ["O", 0.0642, 0.3256, 0.8041], ["O", 0.3168, 0.3565, 0.6689], ["O", 0.9816, 0.5276, 0.9602], ["Sr", 0.3568, 0.6495, 0.7018], ["Sr", 0.8723, 0.6626, 0.6973], ["O", 0.0469, 0.7298, 0.6601], ["O", 0.4118, 0.7292, 0.8662], ["O", 0.727, 0.7946, 0.9095], ["Zr", 0.8748, 0.1267, 0.811], ["O", 0.9259, 0.8049, 0.8565], ["Sr", 0.9906, 0.4889, 0.8094], ["O", 0.4919, 0.5123, 0.9641], ["O", 0.4874, 0.0557, 0.8156], ["Zr", 0.1788, 0.6789, 0.6402], ["O", 0.1886, 0.8476, 0.8854], ["Zr", 0.3111, 0.465, 0.6388], ["O", 0.379, 0.1229, 0.6815], ["O", 0.0919, 0.5444, 0.8607], ["Sr", 0.8014, 0.3966, 0.6386], ["O", 0.6732, 0.3188, 0.9624], ["Sr", 0.7077, 0.6241, 0.8788], ["O", 0.6152, 0.4487, 0.9172], ["O", 0.8222, 0.2346, 0.8467], ["Zr", 0.4186, 0.3877, 0.9328], ["O", 0.4914, 0.5099, 0.6137], ["O", 0.9345, 0.6264, 0.9078], ["O", 0.9595, 0.0589, 0.7825], ["Sr", 0.4576, 0.9904, 0.7074], ["O", 0.9837, 0.008, 0.9659], ["Sr", 0.1196, 0.2908, 0.7576], ["O", 0.3571, 0.3038, 0.737], ["Zr", 0.9849, 0.8103, 0.6296], ["O", 0.5705, 0.641, 0.7768], ["Zr", 0.2088, 0.2867, 0.8246], ["Zr", 0.1266, 0.7588, 0.9234], ["Sr", 0.1791, 0.1409, 0.6982], ["O", 0.1601, 0.9129, 0.7686], ["O", 0.8476, 0.819, 0.6551], ["O", 0.8164, 0.6549, 0.611], ["Zr", 0.0265, 0.6996, 0.8591], ["O", 0.8866, 0.2185, 0.7246], ["O", 0.8795, 0.4327, 0.691], ["Sr", 0.0485, 0.3678, 0.939], ["O", 0.6821, 0.8375, 0.9631], ["O", 0.5794, 0.0258, 0.9066], ["Sr", 0.3849, 0.0941, 0.6337], ["O", 0.822, 0.6609, 0.9614], ["O", 0.589, 0.2884, 0.6123], ["O", 0.3677, 0.1866, 0.9632], ["O", 0.8109, 0.3303, 0.9144], ["O", 0.6728, 0.9846, 0.6686], ["Sr", 0.5069, 0.7833, 0.9253], ["Sr", 0.7705, 0.3469, 0.7481], ["O", 0.6686, 0.5155, 0.7312], ["Zr", 0.2645, 0.5436, 0.8802], ["O", 0.0388, 0.9973, 0.6122], ["O", 0.8347, 0.2214, 0.6124], ["O", 0.5009, 0.6629, 0.6586], ["Zr", 0.528, 0.8575, 0.6406], ["O", 0.3147, 0.4542, 0.8488], ["Sr", 0.4282, 0.9485, 0.8645], ["O", 0.3573, 0.8203, 0.6629], ["Sr", 0.0922, 0.0393, 0.8771], ["O", 0.1783, 0.8773, 0.96], ["Sr", 0.4463, 0.6722, 0.813], ["O", 0.6423, 0.9255, 0.7295], ["O", 0.6884, 0.5261, 0.6634], ["Sr", 0.8938, 0.0747, 0.635], ["O", 0.0359, 0.9158, 0.9216], ["Zr", 0.658, 0.1412, 0.9392], ["O", 0.5148, 0.9893, 0.9627], ["O", 0.1726, 0.5159, 0.6623], ["Sr", 0.3542, 0.1409, 0.7798], ["Sr", 0.0409, 0.9235, 0.8105], ["O", 0.3344, 0.6678, 0.6152], ["O", 0.6842, 0.9364, 0.8028], ["Zr", 0.016, 0.367, 0.6941], ["Zr", 0.56, 0.0049, 0.7834], ["O", 0.9845, 0.1817, 0.6781], ["O", 0.229, 0.6563, 0.9188], ["O", 0.6032, 0.3702, 0.784], ["O", 0.3839, 0.5157, 0.9099], ["Zr", 0.1963, 0.759, 0.7619], ["O", 0.5028, 0.9791, 0.6134], ["O", 0.6674, 0.8305, 0.6144], ["O", 0.2592, 0.1976, 0.9138], ["O", 0.2661, 0.7806, 0.7246], ["Zr", 0.659, 0.6487, 0.6392], ["Zr", 0.7952, 0.4853, 0.937], ["O", 0.1771, 0.3258, 0.6128], ["O", 0.0225, 0.5698, 0.7645], ["O", 0.0088, 0.1194, 0.839], ["O", 0.8274, 0.1653, 0.9597], ["Zr", 0.8055, 0.03, 0.7043], ["Sr", 0.6515, 0.2914, 0.8249], ["O", 0.1963, 0.2947, 0.9609], ["O", 0.9118, 0.9399, 0.7155], ["O", 0.3257, 0.3597, 0.7906]]}, "structure_after_r2scan": {"lattice_angstrom": [[9.567, 5.524, 0.0], [-9.567, 5.524, 0.0], [0.0, 0.0, 48.802]], "sites_fractional": [["Ga", 0.0019, 0.5028, 0.577], ["Ga", 0.1702, 0.8333, 0.5754], ["Ga", 0.0043, 0.9997, 0.5748], ["Ga", 0.1654, 0.3349, 0.5755], ["Ga", 0.3341, 0.6675, 0.5764], ["Ga", 0.3355, 0.1714, 0.5671], ["Ga", 0.4974, 0.502, 0.5756], ["Ga", 0.6681, 0.8345, 0.5761], ["Ga", 0.5065, 0.9999, 0.576], ["Ga", 0.653, 0.3221, 0.5771], ["Ga", 0.8278, 0.6591, 0.5727], ["Ga", 0.8329, 0.1788, 0.5763], ["N", 0.1695, 0.6689, 0.562], ["N", 0.3366, 0.0023, 0.5625], ["N", 0.1659, 0.1676, 0.561], ["N", 0.3324, 0.5016, 0.5621], ["N", 0.5009, 0.8318, 0.5621], ["N", 0.4993, 0.3398, 0.5605], ["N", 0.6649, 0.6672, 0.5616], ["N", 0.8368, 0.0051, 0.5637], ["N", 0.6631, 0.1652, 0.561], ["N", 0.8278, 0.4909, 0.5629], ["N", 0.0002, 0.8296, 0.5619], ["N", 0.0035, 0.3393, 0.5618], ["Ga", 0.167, 0.6659, 0.5223], ["Ga", 0.3343, 0.9982, 0.5215], ["Ga", 0.1647, 0.1673, 0.5209], ["Ga", 0.3332, 0.5007, 0.5223], ["Ga", 0.4999, 0.8325, 0.5224], ["Ga", 0.5028, 0.3368, 0.5208], ["Ga", 0.6659, 0.6671, 0.5219], ["Ga", 0.8331, 0.0011, 0.523], ["Ga", 0.6664, 0.1666, 0.522], ["Ga", 0.8329, 0.4975, 0.5227], ["Ga", 0.0002, 0.8327, 0.5219], ["Ga", 0.0003, 0.3345, 0.5223], ["N", 0.0, 0.5, 0.5086], ["N", 0.1667, 0.8333, 0.5086], ["N", 0.0, 0.0, 0.5086], ["N", 0.1667, 0.3333, 0.5086], ["N", 0.3333, 0.6667, 0.5086], ["N", 0.3333, 0.1667, 0.5086], ["N", 0.5, 0.5, 0.5086], ["N", 0.6667, 0.8333, 0.5086], ["N", 0.5, 0.0, 0.5086], ["N", 0.6667, 0.3333, 0.5086], ["N", 0.8333, 0.6667, 0.5086], ["N", 0.8333, 0.1667, 0.5086], ["Ga", 0.0, 0.5, 0.4685], ["Ga", 0.1667, 0.8333, 0.4685], ["Ga", 0.0, 0.0, 0.4685], ["Ga", 0.1667, 0.3333, 0.4685], ["Ga", 0.3333, 0.6667, 0.4685], ["Ga", 0.3333, 0.1667, 0.4685], ["Ga", 0.5, 0.5, 0.4685], ["Ga", 0.6667, 0.8333, 0.4685], ["Ga", 0.5, 0.0, 0.4685], ["Ga", 0.6667, 0.3333, 0.4685], ["Ga", 0.8333, 0.6667, 0.4685], ["Ga", 0.8333, 0.1667, 0.4685], ["N", 0.1667, 0.6667, 0.4554], ["N", 0.3333, 1.0, 0.4554], ["N", 0.1667, 0.1667, 0.4554], ["N", 0.3333, 0.5, 0.4554], ["N", 0.5, 0.8333, 0.4554], ["N", 0.5, 0.3333, 0.4554], ["N", 0.6667, 0.6667, 0.4554], ["N", 0.8333, 1.0, 0.4554], ["N", 0.6667, 0.1667, 0.4554], ["N", 0.8333, 0.5, 0.4554], ["N", 0.0, 0.8333, 0.4554], ["N", 1.0, 0.3333, 0.4554], ["Ga", 0.1667, 0.6667, 0.4153], ["Ga", 0.3333, 1.0, 0.4153], ["Ga", 0.1667, 0.1667, 0.4153], ["Ga", 0.3333, 0.5, 0.4153], ["Ga", 0.5, 0.8333, 0.4153], ["Ga", 0.5, 0.3333, 0.4153], ["Ga", 0.6667, 0.6667, 0.4153], ["Ga", 0.8333, 1.0, 0.4153], ["Ga", 0.6667, 0.1667, 0.4153], ["Ga", 0.8333, 0.5, 0.4153], ["Ga", 0.0, 0.8333, 0.4153], ["Ga", 1.0, 0.3333, 0.4153], ["N", 0.0, 0.5, 0.4022], ["N", 0.1667, 0.8333, 0.4022], ["N", 0.0, 0.0, 0.4022], ["N", 0.1667, 0.3333, 0.4022], ["N", 0.3333, 0.6667, 0.4022], ["N", 0.3333, 0.1667, 0.4022], ["N", 0.5, 0.5, 0.4022], ["N", 0.6667, 0.8333, 0.4022], ["N", 0.5, 0.0, 0.4022], ["N", 0.6667, 0.3333, 0.4022], ["N", 0.8333, 0.6667, 0.4022], ["N", 0.8333, 0.1667, 0.4022], ["Ga", 0.0, 0.5, 0.3621], ["Ga", 0.1667, 0.8333, 0.3621], ["Ga", 0.0, 0.0, 0.3621], ["Ga", 0.1667, 0.3333, 0.3621], ["Ga", 0.3333, 0.6667, 0.3621], ["Ga", 0.3333, 0.1667, 0.3621], ["Ga", 0.5, 0.5, 0.3621], ["Ga", 0.6667, 0.8333, 0.3621], ["Ga", 0.5, 0.0, 0.3621], ["Ga", 0.6667, 0.3333, 0.3621], ["Ga", 0.8333, 0.6667, 0.3621], ["Ga", 0.8333, 0.1667, 0.3621], ["N", 0.1667, 0.6667, 0.3489], ["N", 0.3333, 1.0, 0.3489], ["N", 0.1667, 0.1667, 0.3489], ["N", 0.3333, 0.5, 0.3489], ["N", 0.5, 0.8333, 0.3489], ["N", 0.5, 0.3333, 0.3489], ["N", 0.6667, 0.6667, 0.3489], ["N", 0.8333, 1.0, 0.3489], ["N", 0.6667, 0.1667, 0.3489], ["N", 0.8333, 0.5, 0.3489], ["N", 0.0, 0.8333, 0.3489], ["N", 1.0, 0.3333, 0.3489], ["H", 0.3333, 1.0, 0.328], ["H", 0.1667, 0.1667, 0.328], ["H", 0.3333, 0.5, 0.328], ["H", 0.5, 0.8333, 0.328], ["H", 0.6667, 0.6667, 0.328], ["H", 0.6667, 0.1667, 0.328], ["H", 0.8333, 0.5, 0.328], ["H", 0.0, 0.8333, 0.328], ["H", 1.0, 0.3333, 0.328], ["Ga", 0.9958, 0.5036, 0.9968], ["Ga", 0.1699, 0.8413, 0.9975], ["Ga", 0.9954, 0.9999, 0.0029], ["Ga", 0.173, 0.3254, 0.9974], ["Ga", 0.3321, 0.6642, 0.007], ["Ga", 0.3437, 0.1714, 0.0005], ["Ga", 0.503, 0.504, 0.9999], ["Ga", 0.6681, 0.8341, 0.9999], ["Ga", 0.4998, 0.9978, 0.9997], ["Ga", 0.6655, 0.3292, 0.0003], ["Ga", 0.8308, 0.6641, 0.9999], ["Ga", 0.8323, 0.1641, 0.9976], ["N", 0.1653, 0.6698, 0.0113], ["N", 0.3356, 0.0003, 0.0132], ["N", 0.1703, 0.1633, 0.0137], ["N", 0.3309, 0.4962, 0.0134], ["N", 0.5, 0.8309, 0.0137], ["N", 0.5048, 0.3384, 0.0137], ["N", 0.6685, 0.6684, 0.0137], ["N", 0.8305, 0.0021, 0.0142], ["N", 0.6677, 0.1646, 0.0132], ["N", 0.8321, 0.4987, 0.0129], ["N", 0.9996, 0.831, 0.0127], ["N", 0.0047, 0.3361, 0.0097], ["Ga", 0.1638, 0.6671, 0.053], ["Ga", 0.3335, 0.0001, 0.0528], ["Ga", 0.1676, 0.1666, 0.0533], ["Ga", 0.3327, 0.4971, 0.0537], ["Ga", 0.5022, 0.8352, 0.0538], ["Ga", 0.501, 0.334, 0.0532], ["Ga", 0.6673, 0.667, 0.0531], ["Ga", 0.8325, 0.001, 0.0535], ["Ga", 0.6674, 0.1666, 0.0528], ["Ga", 0.8327, 0.4996, 0.0528], ["Ga", 0.9998, 0.8325, 0.0528], ["Ga", 0.0006, 0.3335, 0.0512], ["N", 0.0, 0.5, 0.0663], ["N", 0.1667, 0.8333, 0.0663], ["N", 0.0, 0.0, 0.0663], ["N", 0.1667, 0.3333, 0.0663], ["N", 0.3333, 0.6667, 0.0663], ["N", 0.3333, 0.1667, 0.0663], ["N", 0.5, 0.5, 0.0663], ["N", 0.6667, 0.8333, 0.0663], ["N", 0.5, 0.0, 0.0663], ["N", 0.6667, 0.3333, 0.0663], ["N", 0.8333, 0.6667, 0.0663], ["N", 0.8333, 0.1667, 0.0663], ["Ga", 0.0, 0.5, 0.1064], ["Ga", 0.1667, 0.8333, 0.1064], ["Ga", 0.0, 0.0, 0.1064], ["Ga", 0.1667, 0.3333, 0.1064], ["Ga", 0.3333, 0.6667, 0.1064], ["Ga", 0.3333, 0.1667, 0.1064], ["Ga", 0.5, 0.5, 0.1064], ["Ga", 0.6667, 0.8333, 0.1064], ["Ga", 0.5, 0.0, 0.1064], ["Ga", 0.6667, 0.3333, 0.1064], ["Ga", 0.8333, 0.6667, 0.1064], ["Ga", 0.8333, 0.1667, 0.1064], ["N", 0.1667, 0.6667, 0.1196], ["N", 0.3333, 1.0, 0.1196], ["N", 0.1667, 0.1667, 0.1196], ["N", 0.3333, 0.5, 0.1196], ["N", 0.5, 0.8333, 0.1196], ["N", 0.5, 0.3333, 0.1196], ["N", 0.6667, 0.6667, 0.1196], ["N", 0.8333, 1.0, 0.1196], ["N", 0.6667, 0.1667, 0.1196], ["N", 0.8333, 0.5, 0.1196], ["N", 0.0, 0.8333, 0.1196], ["N", 1.0, 0.3333, 0.1196], ["Ga", 0.1667, 0.6667, 0.1597], ["Ga", 0.3333, 1.0, 0.1597], ["Ga", 0.1667, 0.1667, 0.1597], ["Ga", 0.3333, 0.5, 0.1597], ["Ga", 0.5, 0.8333, 0.1597], ["Ga", 0.5, 0.3333, 0.1597], ["Ga", 0.6667, 0.6667, 0.1597], ["Ga", 0.8333, 1.0, 0.1597], ["Ga", 0.6667, 0.1667, 0.1597], ["Ga", 0.8333, 0.5, 0.1597], ["Ga", 0.0, 0.8333, 0.1597], ["Ga", 1.0, 0.3333, 0.1597], ["N", 0.0, 0.5, 0.1728], ["N", 0.1667, 0.8333, 0.1728], ["N", 0.0, 0.0, 0.1728], ["N", 0.1667, 0.3333, 0.1728], ["N", 0.3333, 0.6667, 0.1728], ["N", 0.3333, 0.1667, 0.1728], ["N", 0.5, 0.5, 0.1728], ["N", 0.6667, 0.8333, 0.1728], ["N", 0.5, 0.0, 0.1728], ["N", 0.6667, 0.3333, 0.1728], ["N", 0.8333, 0.6667, 0.1728], ["N", 0.8333, 0.1667, 0.1728], ["Ga", 0.0, 0.5, 0.2129], ["Ga", 0.1667, 0.8333, 0.2129], ["Ga", 0.0, 0.0, 0.2129], ["Ga", 0.1667, 0.3333, 0.2129], ["Ga", 0.3333, 0.6667, 0.2129], ["Ga", 0.3333, 0.1667, 0.2129], ["Ga", 0.5, 0.5, 0.2129], ["Ga", 0.6667, 0.8333, 0.2129], ["Ga", 0.5, 0.0, 0.2129], ["Ga", 0.6667, 0.3333, 0.2129], ["Ga", 0.8333, 0.6667, 0.2129], ["Ga", 0.8333, 0.1667, 0.2129], ["N", 0.1667, 0.6667, 0.226], ["N", 0.3333, 1.0, 0.226], ["N", 0.1667, 0.1667, 0.226], ["N", 0.3333, 0.5, 0.226], ["N", 0.5, 0.8333, 0.226], ["N", 0.5, 0.3333, 0.226], ["N", 0.6667, 0.6667, 0.226], ["N", 0.8333, 1.0, 0.226], ["N", 0.6667, 0.1667, 0.226], ["N", 0.8333, 0.5, 0.226], ["N", 0.0, 0.8333, 0.226], ["N", 1.0, 0.3333, 0.226], ["H", 0.3333, 1.0, 0.2469], ["H", 0.1667, 0.1667, 0.2469], ["H", 0.3333, 0.5, 0.2469], ["H", 0.5, 0.8333, 0.2469], ["H", 0.6667, 0.6667, 0.2469], ["H", 0.6667, 0.1667, 0.2469], ["H", 0.8333, 0.5, 0.2469], ["H", 0.0, 0.8333, 0.2469], ["H", 1.0, 0.3333, 0.2469], ["O", 0.1817, 0.8443, 0.6135], ["Zr", 0.9013, 0.3614, 0.8759], ["Sr", 0.7547, 0.847, 0.759], ["O", 0.7528, 0.2045, 0.7914], ["Zr", 0.1703, 0.0731, 0.9463], ["O", 0.368, 0.7967, 0.7837], ["O", 0.0822, 0.7278, 0.8226], ["Sr", 0.5084, 0.359, 0.6937], ["O", 0.0201, 0.5466, 0.6137], ["O", 0.5154, 0.0942, 0.7537], ["Zr", 0.8324, 0.8294, 0.9417], ["O", 0.8238, 0.4902, 0.8562], ["O", 0.0595, 0.341, 0.8914], ["O", 0.1696, 0.4373, 0.7195], ["Zr", 0.5119, 0.4484, 0.7611], ["O", 0.2391, 0.1235, 0.8299], ["O", 0.0512, 0.3157, 0.8038], ["O", 0.3185, 0.3515, 0.6676], ["O", 0.9798, 0.5283, 0.9597], ["Sr", 0.3583, 0.6463, 0.7031], ["Sr", 0.8707, 0.6506, 0.6976], ["O", 0.0479, 0.7301, 0.6603], ["O", 0.4048, 0.7211, 0.8664], ["O", 0.7205, 0.7877, 0.9095], ["Zr", 0.8622, 0.1175, 0.8115], ["O", 0.9134, 0.7959, 0.8567], ["Sr", 0.979, 0.4803, 0.8098], ["O", 0.4888, 0.516, 0.9636], ["O", 0.475, 0.0509, 0.8168], ["Zr", 0.1772, 0.6764, 0.6406], ["O", 0.1791, 0.8376, 0.8858], ["Zr", 0.3109, 0.4642, 0.6387], ["O", 0.3728, 0.1161, 0.6818], ["O", 0.0814, 0.5366, 0.8607], ["Sr", 0.7985, 0.391, 0.6384], ["O", 0.6678, 0.3146, 0.9625], ["Sr", 0.6942, 0.6177, 0.8779], ["O", 0.6067, 0.4434, 0.9172], ["O", 0.8122, 0.2276, 0.8469], ["Zr", 0.4089, 0.3831, 0.9331], ["O", 0.4921, 0.5114, 0.6134], ["O", 0.9265, 0.6192, 0.9076], ["O", 0.9459, 0.0496, 0.7828], ["Sr", 0.4449, 0.9815, 0.7086], ["O", 0.982, 0.0066, 0.9655], ["Sr", 0.1076, 0.2788, 0.7573], ["O", 0.3525, 0.2974, 0.7361], ["Zr", 0.9842, 0.81, 0.6302], ["O", 0.5575, 0.6333, 0.775], ["Zr", 0.1964, 0.2785, 0.8241], ["Zr", 0.1181, 0.7489, 0.9238], ["Sr", 0.1768, 0.1418, 0.6981], ["O", 0.1504, 0.9048, 0.769], ["O", 0.8458, 0.817, 0.6552], ["O", 0.817, 0.6564, 0.6109], ["Zr", 0.015, 0.6911, 0.8598], ["O", 0.8792, 0.2198, 0.7242], ["O", 0.8797, 0.4324, 0.689], ["Sr", 0.044, 0.364, 0.9386], ["O", 0.6795, 0.8367, 0.963], ["O", 0.5707, 0.0194, 0.9072], ["Sr", 0.3834, 0.0885, 0.6345], ["O", 0.8172, 0.6571, 0.9612], ["O", 0.5847, 0.2836, 0.6117], ["O", 0.3637, 0.1843, 0.963], ["O", 0.8027, 0.3242, 0.9147], ["O", 0.6739, 0.9849, 0.6672], ["Sr", 0.4988, 0.7739, 0.9252], ["Sr", 0.7592, 0.338, 0.7495], ["O", 0.6617, 0.5042, 0.7313], ["Zr", 0.2547, 0.5353, 0.8794], ["O", 0.0362, 0.9951, 0.612], ["O", 0.8334, 0.2198, 0.6118], ["O", 0.4994, 0.6613, 0.6584], ["Zr", 0.5266, 0.8556, 0.6406], ["O", 0.3038, 0.4477, 0.8478], ["Sr", 0.4192, 0.9404, 0.8647], ["O", 0.3564, 0.8201, 0.6626], ["Sr", 0.082, 0.0337, 0.8768], ["O", 0.1757, 0.8739, 0.96], ["Sr", 0.4447, 0.6697, 0.8126], ["O", 0.6326, 0.9182, 0.7272], ["O", 0.6867, 0.5231, 0.6631], ["Sr", 0.8913, 0.0734, 0.635], ["O", 0.03, 0.9091, 0.9216], ["Zr", 0.6517, 0.1356, 0.9395], ["O", 0.5084, 0.9845, 0.963], ["O", 0.174, 0.5147, 0.6624], ["Sr", 0.3433, 0.1331, 0.7807], ["Sr", 0.0277, 0.9133, 0.8106], ["O", 0.3321, 0.6663, 0.615], ["O", 0.671, 0.9267, 0.8031], ["Zr", 0.0145, 0.3659, 0.694], ["Zr", 0.5481, 0.9993, 0.785], ["O", 0.9814, 0.1839, 0.6775], ["O", 0.2199, 0.647, 0.9185], ["O", 0.5929, 0.3629, 0.7846], ["O", 0.3748, 0.5076, 0.9094], ["Zr", 0.1857, 0.7504, 0.7627], ["O", 0.5027, 0.9772, 0.6132], ["O", 0.6666, 0.8289, 0.6141], ["O", 0.2527, 0.1921, 0.9139], ["O", 0.255, 0.7682, 0.7253], ["Zr", 0.6586, 0.648, 0.6395], ["Zr", 0.7865, 0.4795, 0.9364], ["O", 0.1767, 0.3267, 0.6125], ["O", 0.0107, 0.5634, 0.7649], ["O", 0.9954, 0.1112, 0.8394], ["O", 0.8239, 0.1634, 0.9598], ["Zr", 0.8011, 0.0328, 0.7039], ["Sr", 0.6399, 0.2863, 0.826], ["O", 0.1965, 0.298, 0.9607], ["O", 0.9129, 0.9526, 0.7163], ["O", 0.3133, 0.3468, 0.7901]]}, "definitions": "The barrier for holes is the channel's valence edge less the insulator's, and that for electrons is the insulator's conduction edge less the channel's. By our own rule, the glass's valence edge passes over one filled level for every 20 anions, which in oxides usually puts it 0.2 to 0.7 eV under the highest, and with nitrogen can put it further. Its conduction edge passes over up to as many empty levels that are spread over fewer than ten atoms.", "run_times": ["r²SCAN and HSE06 on the channel's crystal (4 atoms): 11 s on 16 vCPUs (Intel Xeon).", "melt, quench and vibrations of the glass with PET-MAD, 6 runs (100 atoms): 1,918 to 2,003 s each on 4 vCPUs (AMD EPYC).", "r²SCAN relaxation of the glass in the DFT code, 6 runs (100 atoms): 253 to 902 s each on 16 vCPUs (AMD EPYC, Intel Xeon).", "levels of the glass in the DFT code, once with HSE06 and twice with dielectric-dependent PBE0, 6 runs (100 atoms): 263 to 706 s each on 16 vCPUs (AMD EPYC, Intel Xeon).", "melt and quench of the insulator on the channel with PET-MAD, 10 runs (282 atoms): 787 to 1,663 s each on 16 vCPUs (AMD EPYC, Intel Xeon).", "r²SCAN relaxation of the stack in the DFT code, 10 runs (372 atoms): 418 to 1,068 s each on 16 vCPUs (AMD EPYC, Intel Xeon)."]}